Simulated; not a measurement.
{"formula": "CaHgCdF6", "space_group": "P4_2nm", "property": "spin–orbit splittings at the band edges", "method": {"name": "r²SCAN with spin–orbit coupling", "program": "dft", "known_error": "In our tests on 11 semiconductors with no atom heavier than tellurium, r²SCAN's split-off energies were typically 5% under the measured ones (in Carrier and Wei, arXiv:cond-mat/0403409), while its gaps are usually too narrow, and its spin splittings have had only one test against measurement (Sakano et al., arXiv:1205.3005)."}, "notes": ["The bands, and so the gap, were made self-consistent with spin–orbit coupling, with no atom moved.", "Coordinates of k are in the reciprocal axes of the conventional cell.", "The remaining notes are on the crystal's structure and ground state.", "The gap of a halide in r²SCAN is typically 25 to 35% too narrow, by our tests.", "With spin–orbit coupling a gap in r²SCAN is usually too narrow, so it needn't be nearer the real one than the gap without."], "structure": {"cell": {"a": 5.158, "c": 10.782}, "sites": [["Ca", "2a", 0, 0, 0], ["Hg", "2a", 0, 0, 0.3329], ["Cd", "2a", 0, 0, 0.6664], ["F", "4c", 0.1888, 0.1888, 0.832], ["F", "4c", 0.1933, 0.1933, 0.505], ["F", "4c", 0.1966, 0.1966, 0.1622]], "relaxed_in": "r²SCAN", "starting_structure": "a calculated one from the Alexandria database"}, "values": {"r²SCAN_gap_without_the_coupling_eV": 3.11, "r²SCAN_gap_with_the_coupling_eV": 3.0, "valence_top_at": "near k = (0.29, 0.19, 0)", "conduction_bottom_at": "Γ", "valence_spin_splitting_meV": 13, "conduction_spin_splitting_meV": 0, "conduction_spin_splitting_coefficient_α_eV_Å": "under 0.05"}, "ground_state": {"method": "r²SCAN", "program": "dft", "energy_above_hull_meV_per_atom": 64, "magnetic_order": "none"}, "notes_on_the_results": {"notes": ["Without the coupling, neither edge is a threefold level that lies clear of the other bands, so no split-off energy is given.", "Spins at the valence edge: the band's two branches lie 13 meV apart. The edge is a valley away from the k-points at which time reversal makes them meet, so it has no linear coefficient. Of such points the band comes nearest to the edge at X, 14 meV lower, near which its branches part by 2αk, with α of 0.17 eV Å along [1 0 0] and next to nothing across it.", "Spins at the conduction edge: the band's two branches lie within 1 meV of each other. Near Γ they have no splitting that is linear in k, or one with a coefficient under 0.05 eV Å."]}, "run_times": {"this_property": ["r²SCAN+SOC single point with band energies (18 atoms, 75 k-points, with a search for the band edges over many further k-points): 40 s on 16 vCPUs (AMD EPYC)."]}}